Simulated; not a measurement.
{"formula": "CaPt(BO3)2", "space_group": "R-3", "property": "elastic stiffness", "method": {"name": "r²SCAN, from the stresses under strains of about 1% with the atoms relaxed, at 0 K", "program": "dft", "known_error": "In our tests of r²SCAN on semiconductors and insulators without moments, the bulk modulus was typically 6% from the measured one (167 crystals), and the shear modulus 4%, mostly too high (57)."}, "notes": ["The constants are the independent ones, in Voigt's notation, with x along a and y in the plane of a and b.", "The first three moduli are a polycrystal's, as Hill's means of Reuss's and Voigt's bounds, and they give the sound speeds and the Debye temperature. The hydrostatic bulk modulus is a single crystal's, in the limit of zero pressure. The minimum conductivity is Cahill's estimate of what vibrations alone would carry in the same solid fully disordered, at high temperature, and isn't the crystal's.", "An elastically stable crystal can still have unstable vibrations.", "The values leave out spin–orbit coupling.", "The remaining notes are on the crystal's structure and ground state.", "In our tests on compounds of Rh, Ir, Pd, Pt or Au with oxygen or a halogen, the gap in r²SCAN was typically 30 to 50% narrower than HSE06's, which may itself be too wide."], "structure": {"cell": {"a": 4.793, "c": 16.033}, "sites": [["Ca", "3a", 0, 0, 0], ["Pt", "3b", 0, 0, 0.5], ["B", "6c", 0, 0, 0.2349], ["O", "18f", 0.0266, 0.2989, 0.2397]], "relaxed_in": "r²SCAN", "starting_structure": "a calculated one, made by putting other elements into a structure from the Materials Project or the Crystallography Open Database and relaxing it with the learned potential PET-OMat"}, "values": {"bulk_modulus_GPa": 139, "shear_modulus_GPa": 60.1, "young_modulus_GPa": 158, "poisson_ratio": 0.31, "elastically_stable": true, "elastic_constants_GPa": {"C11": 285, "C12": 110, "C13": 96.0, "C33": 150, "C44": 55.2, "C14": 28.0, "C15": -11.2}, "density_g_per_cm3": 5.51, "hydrostatic_bulk_modulus_GPa": 131, "bulk_modulus_bounds_GPa": [131, 147], "shear_modulus_bounds_GPa": [52.9, 67.3], "universal_anisotropy_index": 1.5, "bulk_over_shear_modulus": 2.31, "young_moduli_along_x_y_z_GPa": [186, 186, 103], "linear_compressibilities_along_x_y_z_per_TPa": [1.32, 1.32, 4.99], "longitudinal_sound_speed_km_per_s": 6.31, "transverse_sound_speed_km_per_s": 3.3, "mean_sound_speed_km_per_s": 3.7, "debye_temperature_K": 500, "minimum_lattice_thermal_conductivity_W_per_m_K": 1.5}, "ground_state": {"method": "r²SCAN", "program": "dft", "energy_above_hull_meV_per_atom": 10, "magnetic_order": "none"}, "run_times": {"this_property": ["r²SCAN relaxation in a fixed cell for the elastic constants, 5 runs (10 atoms, 196 k-points): from 6 s (1 step) to 12 s (4 steps) on 16 vCPUs (AMD EPYC), summing to 52 s."]}}